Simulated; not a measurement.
{"formula": "MnZrTaO6", "space_group": "P4_2nm", "property": "altermagnetism and spin splitting", "method": {"name": "r²SCAN+U (U = 1.7 eV on Mn)", "program": "dft", "known_error": "Its classing of a given order agreed with a second analysis for all 137 antiferromagnets in our tests, so it is as sure as the calculated order and structure."}, "notes": ["These values belong to the calculated collinear order, which may well not be the real one, and another order would have others.", "In the calculated order, spins are opposed in half of the Mn–Mn pairs at 4.79 Å and in half at 5.72 Å. The real crystal's pattern can be another.", "The values leave out spin–orbit coupling.", "The remaining notes are on the crystal's structure and ground state.", "In our tests on oxides, the gap in r²SCAN with a U missed measured ones by 0.5 eV on average, and was about as often too wide as too narrow.", "r²SCAN+U can choose the wrong magnetic order, or give one to a crystal that really has none."], "structure": {"cell": {"a": 4.794, "c": 9.219}, "sites": [["Mn", "2a", 0, 0, 0], ["Zr", "2a", 0, 0, 0.3329], ["Ta", "2a", 0, 0, 0.6657], ["O", "4c", 0.1867, 0.1867, 0.8375], ["O", "4c", 0.19, 0.19, 0.5112], ["O", "4c", 0.1999, 0.1999, 0.1616]], "relaxed_in": "r²SCAN+U (U = 1.7 eV on Mn)", "starting_structure": "a calculated one from the Alexandria database"}, "values": {"is_altermagnet": false, "largest_spin_moment_within_a_sphere_μB": 3.4, "best_other_order_less_best_altermagnet_meV_per_magnetic_atom": -10}, "ground_state": {"method": "r²SCAN+U", "program": "dft", "energy_above_hull_meV_per_atom": 46, "magnetic_order": "antiferromagnetic"}, "notes_on_the_results": {"notes": ["It isn't an altermagnet, since a translation takes one spin's atoms to the other's, which makes the two spins' bands the same at every k-point. Of the orders that were searched, the best altermagnet lies 10 meV per Mn higher. That compares the best order of each sort on the structure and k-points of the search's rougher runs, and so leaves out what each gains by relaxing."]}}